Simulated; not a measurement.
{"formula": "BiSe2", "space_group": "C2/m", "property": "orbital make-up of the electronic states", "method": {"name": "r²SCAN+rVV10, with Löwdin's projections of the states", "program": "our DFT code", "known_error": "In our tests on 61 crystals, our DFT code and VASP agreed within 0.05 eV on a centre and 1 point on a share nine times in ten, but another choice of orbitals often changes a share by 10 to 60% of itself, and typically moves a centre by 0.1 eV, or by 0.3 for an early metal's d and 0.7 for a metal's p."}, "notes": ["Our DFT code projects the states on free atoms' orbitals, made orthogonal by Löwdin's method, and our own script averages over energy, so counts and shares are approximate.", "A shell's centre is the mean energy of the middle 80% of its filled states, over all its element's atoms, and its marks are the means around their 10% and 90% points. Its count includes its share of the bonds, so a formally empty shell has one too.", "Energies are from the valence-band top, and states are counted down to −17 eV. A shell may have gaps between its marks, so its centre is a mean and needn't be a level. Weight in a distant band can pull a mark far out, and the centre too.", "The shares of the highest filled and the lowest empty state are means over any states that are degenerate with them. Those within 0.3 eV can differ, since a flatter band nearby can outweigh that state.", "The rest of the states lies in shells that aren't named, such as most elements' outer s, or in no orbital, as between the atoms.", "These states are calculated without spin–orbit coupling, which would split Bi 6p and Se 4p, and could mix or swap the make-up of the band edges.", "The remaining notes are on the crystal's structure and ground state.", "The ground state's two gaps alone don't show whether spin–orbit coupling has inverted the bands.", "Without spin–orbit coupling, the gap in r²SCAN+rVV10 of a compound of Pb, Bi or Po can be far wider than the real one, as it is in PbTe and Bi₂Te₃."], "caution": "The crystal's structure or ground state is in some doubt; see the notes after the results.", "values": {"filled_shells": {"Bi 6s": {"electrons_per_atom": 1.9, "centre_eV": -10.29, "lower_mark_eV": -13.5, "upper_mark_eV": -4.5}, "Bi 6p": {"electrons_per_atom": 2.3, "centre_eV": null, "lower_mark_eV": null, "upper_mark_eV": -1.4}, "Se 4p": {"electrons_per_atom": 4.4, "centre_eV": -2.34, "lower_mark_eV": -5.6, "upper_mark_eV": -0.4}}, "shares_within_0.3_eV_of_the_valence_band_top_percent": {"Se 4p": 90, "Bi 6s": 5, "Bi 6p": 3, "the rest": 2}, "shares_within_0.3_eV_of_the_conduction_band_bottom_percent": {"Se 4p": 67, "Bi 6p": 14, "Bi 6s": 4, "the rest": 14}, "shares_of_the_highest_filled_state_percent": {"Se 4p": 90, "Bi 6s": 7, "Bi 6p": 2, "the rest": 1}, "shares_of_the_lowest_empty_state_percent": {"Se 4p": 59, "Bi 6p": 22, "Bi 6s": 3, "the rest": 17}}, "structure": {"cell": {"a": 14.733, "b": 4.197, "c": 5.698, "beta": 108.32}, "sites": [["Bi", "4i", 0.1441, 0, 0.2386], ["Se", "4i", 0.2165, 0, 0.7373], ["Se", "4i", 0.4946, 0, 0.7031]], "relaxed_in": "r²SCAN+rVV10", "starting_structure": "a calculated one from the Alexandria database"}, "ground_state": {"method": "r²SCAN+rVV10", "program": "our DFT code", "energy_above_hull_meV_per_atom": 40, "magnetic_order": "none"}, "notes_on_the_results": {"notes": ["Part of Bi 6p lies far down, among the s bands, which pull its lower mark down to −10.6 eV, and can pull its centre too, which comes out at −3.67 eV, so neither is given as a value.", "The remaining notes are on the crystal's structure and ground state.", "The crystal's relaxation began in space group P-1 with 6 atoms in the primitive cell, and ended within 0.03 Å of the higher symmetry of space group C2/m.", "Another structure of this formula, one from the Materials Project in space group C2/m too but with its atoms arranged differently, lies 25 meV per atom below the crystal."]}, "run_times": {"this_property": ["Our DFT code, r²SCAN+rVV10 single point with density of states (6 atoms, 210 k-points, 1,120-point k-mesh for the density of states): 29 s on 16 vCPUs (AMD EPYC)."]}}